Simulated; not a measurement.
{"formula": "CsYP2Se4S3", "space_group": "C2", "property": "relaxed structure and formation energy", "method": {"name": "r²SCAN+rVV10", "program": "dft"}, "notes": ["A learned potential took the relaxation's first steps, and DFT finished it. No distortion of lower symmetry was looked for, except any that an order of spins or orbitals brings, so the crystal may be unstable against one.", "The hull is built from a list of measured and predicted phases of these elements, in the same method. Most of those were relaxed by a learned potential and then loosely by DFT, which in a few left the potential's cell as it was.", "In our tests the cohesive energies of 22 transition metals missed by 0.4 eV per atom on average, and a compound carries its elements' errors in proportion.", "A label such as Se1 counts that element's sites, in the structure's order.", "Our list of phases has no other structure of this formula, so none was compared.", "The gap in r²SCAN+rVV10 is typically 20 to 30% too narrow, by our tests."], "values": {"formation_energy_eV_per_atom": -0.928, "energy_above_hull_meV_per_atom": 41, "cohesive_energy_eV_per_atom": 3.86, "band_gap_eV": 1.86, "gap_is_direct": true, "least_direct_gap_eV": 1.86, "density_g_per_cm3": 3.66, "volume_Å3_per_atom": 28.72, "magnetic_order": "none", "dimensions_of_bonding": 3, "is_polar": true, "nearest_neighbours_Å": {"P–S": 2.02, "P–Se": 2.18, "Y–S": 2.74, "Cs–S": 3.62}, "neighbours": {"Cs": "4 S (2 at 3.62 and 2 at 3.63 Å) and 8 Se at 3.81 to 4.22 Å", "Y": "2 S at 2.74 Å and 4 Se (2 at 2.84 and 2 at 2.87 Å) [YS₂Se₄ octahedron, angles 78 to 107°]", "P": "2 S at 2.02 and 2.16 Å and 2 Se at 2.18 Å", "Se1 and Se2": "1 P at 2.18 Å, 1 Y at 2.84 to 2.87 Å and 2 Cs at 3.81 to 4.22 Å", "S1": "2 P at 2.16 Å (106° apart) and 2 Cs at 3.62 Å", "S2": "1 P at 2.02 Å, 1 Y at 2.74 Å and 1 Cs at 3.63 Å"}, "shortest_distances_of_other_pairs_Å": {"Cs–P": 4.38}, "lowest_mixture_of_other_formulas": [{"formula": "CsYP2Se6", "space_group": "P2_12_12_1", "share_of_atoms": 0.519, "formation_energy_eV_per_atom": -0.968, "structure_is_by_analogy": true}, {"formula": "CsYP2S7", "space_group": "P2_1/c", "share_of_atoms": 0.429, "formation_energy_eV_per_atom": -1.088, "structure_is_by_analogy": true}, {"formula": "Se", "share_of_atoms": 0.052}], "energy_above_that_mixture_meV_per_atom": 41}, "structure": {"cell": {"a": 9.246, "b": 10.364, "c": 6.723, "beta": 101.22}, "sites": [["Cs", "2a", 0, 0, 0], ["Y", "2b", 0, 0.6009, 0.5], ["P", "4c", 0.1878, 0.2529, 0.5935], ["Se", "4c", 0.166, 0.6319, 0.1887], ["Se", "4c", 0.2213, 0.7828, 0.6785], ["S", "2b", 0, 0.1284, 0.5], ["S", "4c", 0.1315, 0.4063, 0.7475]], "relaxed_in": "r²SCAN+rVV10", "before_relaxation": {"source": "a calculated one from the Open Quantum Materials Database", "space_group": "C2", "cell": {"a": 9.332, "b": 10.608, "c": 7.01, "beta": 101.81}, "sites": [["Cs", "2a", 0, 0, 0], ["Y", "2b", 0, 0.5842, 0.5], ["P", "4c", 0.1893, 0.2395, 0.5897], ["Se", "4c", 0.1647, 0.6184, 0.1993], ["Se", "4c", 0.2184, 0.7664, 0.6723], ["S", "2b", 0, 0.1189, 0.5], ["S", "4c", 0.136, 0.3918, 0.7366]]}}, "notes_on_the_results": {"notes": ["Through its 4 Se and 2 S, Y shares edges with 2 P, and corners with 2 P. Through its 2 Se and 2 S, P shares an edge with 1 Y, and corners with 1 Y and 1 P (P–S–P 106°). That count leaves out Cs.", "The formation energy is relative to bcc Cs, hcp Y (ferromagnetic in r²SCAN+rVV10, unlike the real metal; the moments lower that metal by about 40 meV per Y atom), black P (measured enthalpies usually start from red P or else from white P, which lies higher), trigonal Se and orthorhombic S₈.", "No moments survive from a start with parallel spins.", "The band gap is direct, at Γ."], "on_the_method": {"known_error": "On compounds with a large volume per atom in our tests, it missed measured formation enthalpies by 0.06 eV per atom and volumes by 1.7% on average. Its competing phases and elements may have used any of our builds. Put on one zero, their energies agreed within 0.13 meV per atom in nine of ten, but about one magnetic run in fifty ended in another state."}}, "run_times": {"relaxation_and_ground_state": ["The learned potential PET-MAD, first guess at the structure, which DFT may not use (11 atoms): 12 s on 4 vCPUs (AMD EPYC).", "r²SCAN+rVV10 single point (11 atoms, 36 k-points, spin-polarised): 34 s on 4 vCPUs (Intel Xeon).", "r²SCAN+rVV10 single point (11 atoms, 128 k-points): 14 s on 16 vCPUs (Intel Xeon).", "r²SCAN+rVV10 relaxation (11 atoms, 36 k-points, 8 steps): 20 s on 16 vCPUs (Intel Xeon).", "r²SCAN+rVV10 single point with band energies (11 atoms, 36 k-points, bands at 86 k-points): 14 s on 16 vCPUs (Intel Xeon).", "r²SCAN+rVV10 single point with band energies (11 atoms, 36 k-points, bands at 16 k-points): 20 s on 4 vCPUs (Intel Xeon).", "Together these used 17 vCPU-minutes."]}}